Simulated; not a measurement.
{"formula": "BeO", "space_group": "P6_3mc", "property": "the optical frequencies, with the atoms that move in each", "method": {"name": "lattice dynamics at Γ, starting from the crystal as relaxed in SCAN", "program": "VASP 6.6.1", "run_in": "SCAN", "as_run": ["VASP calculated the vibrations at Γ from displacements in SCAN, for the relaxed crystal."], "in_general": "The harmonic frequencies at the zone centre of the primitive cell are calculated in the ground state's own method and magnetic order, for a metal or an insulator. They leave out the longitudinal shift, anharmonicity and the rest of the zone, so they can't show that a crystal is stable. Against 15 or more crystals' measurements, r²SCAN's and HSE06's highest frequency was typically 2 or 3% off, more if soft. Our DFT code gives the force constants, or VASP the forces on displaced atoms, from which our own scripts take them. The scripts impose the crystal's symmetry and the acoustic sum rule, and find the modes."}, "notes": ["VASP calculated the vibrations at Γ from displacements in SCAN, for the relaxed crystal."], "structure": {"cell": {"a": 2.687, "c": 4.366}, "sites": [["Be", "2b", "1/3", "2/3", 0], ["O", "2b", "1/3", "2/3", 0.3774]], "relaxed_in": "SCAN", "starting_structure": "a measured one from the Crystallography Open Database"}, "values": {"lowest_optical_vibration_at_Γ_in_cm⁻¹": 343, "highest_vibration_at_Γ_without_the_longitudinal_shift_in_cm⁻¹": 897}, "notes_on_the_results": {"notes": ["Optical vibrations at Γ in cm⁻¹, each with the element that has the largest share of its kinetic energy: 343 (×2, 67% O), 687 (64% Be), 688 (×2, 67% Be), 725 (93% O), 728 (×2, 64% Be), 897 (93% Be). In a polar crystal these are the transverse frequencies.", "Each element's frequency in cm⁻¹, if one of its atoms moved in every primitive cell, all in step, with the other atoms held, as a root mean square over sites and directions: Be 643 and O 511. That leaves out the forces between an atom and its own copies, the nearest 2.7 Å away, so an atom that moved alone could be far faster. The root mean square of all the frequencies at Γ, with the three acoustic ones as zero, is 581 cm⁻¹."]}, "run_times": {"this_calculation": ["VASP, SCAN forces in one displaced cell for Γ phonons, 4 runs (4 atoms, 486 k-points): 14 to 19 s each on 16 vCPUs, summing to 63 s."]}}